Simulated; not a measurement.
{"film": "amorphous In–Zn oxide (In:Zn = 5:1)", "defect": "one Cl in place of an O", "series": "Cl atoms in place of O in amorphous In–Zn oxide (In:Zn = 5:1), from site to site", "method": "Plane-wave PAW DFT in our DFT code, at the one k-point (¼, ¼, ¼) and at the film's own fixed lattice. r²SCAN found the structures, with the middle of a smooth cutoff at 330 eV in the searches and then at 540 eV. HSE06, DD-PBE0 and HISS are single points at those structures, at 510 eV. DD-PBE0 has 1/ε∞ = 0.244 of exact exchange, by the film's calculated ε∞, and HISS is a double range-separated hybrid. An even number of electrons was relaxed without spin, and then tested for a lower magnetic state in r²SCAN, but not in the hybrids. \"HSE06, relaxed\" is no single point, but has each structure converged again in HSE06. At each charge DFT relaxed starting structures about the site. Where a first round of those gave a form of the wanted sort, with an even number of electrons, a learned potential proposed more. The lowest form of that sort was taken, which needn't be the lowest in the cell. Where hops were searched, it then settled, step by step, into any lower minimum that it reaches with its charge kept, either over less than 0.2 eV or, if that minimum is no hop away, by a way no higher than its lowest hop. The film wasn't annealed about it. At +1 it's the ion Cl⁻ at the chosen O's site, or within 2.5 Å of it. At −1, r²SCAN searched for a form that traps two further electrons on metals, of which one lies within 4.2 Å of that site or of the ion. Where there is none, or the level (+1/−1) lies over the conduction edge, it's a shallow donor as far as this search shows, and any such trap is at most metastable. Its starts had the ion at or beside its site, so that form and level are for an ion that has had no time to diffuse away. Parting into a neutral vacancy and a distant ion is often lower, and is estimated apart, where both were calculated. That adds the vacancy's formation energy to that of the added ion that is its cell's lowest in r²SCAN, with no interaction or barrier. Charge 0 wasn't searched, since all three traps of one electron that we tested gave it to the band in a larger cell. A formation energy has the Fermi level at the same method's conduction edge, counts Cl from ½Cl₂ and O from ½O₂ at rest, and has Kumagai and Oba's correction for a charge's images. A level (q/q′) is the Fermi level at which those charges' lowest forms tie. Unless they say otherwise, levels are counted from the same method's conduction edge in the perfect cell, with its atoms at rest, so a positive one is in the band. The valence edge is that cell's highest filled level, and a level under it means that the holes would rather be in the band. Two charges' forms may lie at different places, and what is calculated from both then includes the energy of that move. The edges are from a 2×2×2 mesh through Γ. Electrons that spread over more than a quarter of the atoms are the band's, and give no value. Atoms' charges and spins, lengths and harmonic wavenumbers are r²SCAN's, the last with all but the defect's own atoms held. A free energy adds the ideal gases, those atoms' modes and an O₂'s spin states, less the chosen O's three modes for each O of the film that those atoms include or replace, and no other change in the film's vibrations or edges. To see whether the glass itself had relaxed, each of r²SCAN's forms was undone and relaxed, which can miss a gain. A form one hop away wasn't, and may include one. It's the end of a hop that was recorded, and others may end lower. In, Ga and Zn count as bonded to O, F or N within 2.65, 2.35 and 2.5 Å, and to Cl within 0.35 more. Two anions are bonded within 2.1 Å, or 2.3 with Cl. A metal's count of O leaves out an added O₂. Its bond to O is broken or made if it passes that length by 0.15 Å on both sides. Coordinates are in Å from the middle of the defect's anions, or from the O that has most of a lone hole, as are a form's distances to the chosen site and to other forms. The film's change leaves out any atom that is added or taken out, with its bonds.", "film's_making": "The film is modelled by 7 cubic, periodic and stoichiometric cells of 174 atoms, with no surface and no hydrogen of their own. A learned potential cooled each from a melt, at 30 K/ps from 1,900 to 700 K, at no pressure. Most compositions were cooled more slowly, but those like this one then tend to crystallise. 1 more of this film's cells was dropped for beginning to crystallise. r²SCAN relaxed the cells to zero pressure, though a cube keeps a shear stress of about 1 GPa, and aged them: it put a vacancy (neutral, and +2) or a proton at each O, or a hydride beside each metal atom, relaxed, undid that and relaxed again, and kept any form that was over 0.04 eV lower with no O–O or metal–metal bond. A wider search can still find lower ones. A sputtered or ALD film isn't made so, and its structure may differ.", "known_errors": "At 30 sites of ten such defects in three compositions, r²SCAN's search was repeated with up to twice the starts and other random shakes. Of their 55 forms, 51 kept their energy within 0.05 eV. The other four differed by 0.3 to 0.5 eV (20 to 35% of r²SCAN's mean gap), two each way, so a search can miss a lower form. The two that fell were among the five traps beside F or Cl, so the level (+1/−1) may well be too high, there by 0.15 eV. In cells four times as large, relaxed again in r²SCAN at the lower cutoff and with no new search, 55 formation energies moved by 0.13 eV, and 39 levels by 0.12 (root mean squares; both about 9% of that gap). Those of charged added O, of two holes and of two trapped electrons moved by up to 0.5. At the same structures, 16 r²SCAN levels differed in VASP by 0.04 eV, and 47 formation energies by 0.08 (root mean squares; 3 and 6% of that gap). At 15 sites this defect's formation energy at +1 was higher there, by 0.13 eV (9%) on average, for a reason that we haven't traced. From each method's conduction edge, 27 two-electron levels of added O, and of N, F or Cl in an O's place, lay on average 0.60 eV higher in r²SCAN than in the RPA with G₀W₀'s edge, and 0.42 higher in HSE06 (20 and 14% of G₀W₀'s gap). DD-PBE0's and HISS's differed from the RPA's by 2 and 4% of it (root mean squares).", "lab_check": "No energy or level of this defect in an amorphous film was compared with a measurement, so those and their trends with composition are unchecked. In crystals, the enthalpies of making ZnCl₂, GaCl₃ and InCl₃ from their metals' oxides and Cl₂, with O₂ given off, were compared with measured ones, at 298 K and with r²SCAN's harmonic modes. HSE06's were 0.06 eV off for each Cl (a root mean square; 25% of these small enthalpies), within our bar of 0.2 eV, r²SCAN's 28%, DD-PBE0's 24% and HISS's 9%. HSE06's changes between metals were off by 12% of the measured changes, within our bar of 50%. None has dispersion, which would lower these open crystals, so errors may cancel there. HSE06's gap of amorphous InGaZnO₄ is 21% under measured ones, and DD-PBE0's and HISS's are 8 to 9% over.", "cell": {"atoms": "In60 Zn12 O102", "side_Å": 13.24, "film's_density_g/cm³": 6.63}, "site": "cell 6, site 100 (In2Zn), an O that was chosen at random, apart from its cell's others", "that_O_in_the_perfect_film": {"its_metals_(and_how_many_O_each_has)": "Zn at 1.90 Å (4 O), In at 2.09 Å (6 O), In at 2.22 Å (6 O)", "Bader_charge_e": -1.28, "electron's_potential_energy_over_the_mean_at_O_eV": 0.73, "atoms_within_3.5_Å_of_it_xyz": "O 0.00 0.00 0.00; Zn 0.01 -0.95 -1.65; In 1.67 1.24 -0.14; In -2.21 0.14 0.05; Zn -0.69 1.32 2.08; O -1.84 -0.05 -2.11; O 1.11 1.94 1.83; O 0.30 2.93 -0.66; O -2.06 -0.14 2.23; O 2.77 -0.35 1.39; O -2.17 2.09 0.85; O 0.02 -2.57 1.84; O -2.59 -1.93 -0.10; O 2.55 -1.77 -0.92; O -0.10 -2.91 -1.60; In 2.04 -2.32 1.32; O 1.04 -0.32 -3.25"}, "cell's_gap_eV": {"r²SCAN": 1.03, "HSE06": 2.03, "DD-PBE0": 2.66, "HISS": 2.93, "HSE06, relaxed": 2.12}, "calculated_static_permittivity_in_the_correction": 15.4, "charges": [{"charge": "+1", "starting_structures": "23", "it_is": "a chloride ion", "its_anions": [{"atom": "Cl", "its_metals_(and_how_many_O_each_has)": "Zn at 2.25 Å (3 O), In at 2.53 Å (5 O), In at 2.72 Å (5 O), Zn at 2.73 Å (4 O)", "Bader_charge_e": -0.64}], "from_the_chosen_site_Å": 0.36, "film's_change": {"furthest_move": "In by 0.37 Å"}, "atoms_within_3.5_Å_xyz": "Cl 0.00 0.00 0.00; Zn -0.34 -0.73 -2.11; In 1.79 1.76 -0.28; In -2.68 0.43 -0.04; Zn -0.86 1.66 1.99; O -0.10 -2.33 1.71; O 0.96 2.23 1.66; O 2.70 -0.09 1.25; O -2.08 0.25 -2.18; O -2.25 0.16 2.10; In 1.97 -2.06 1.23; O 2.52 -1.51 -1.10; O -0.28 -2.64 -1.77; O 0.24 3.17 -0.80; O -2.87 -1.65 -0.19; O -2.32 2.36 0.71", "its_own_atoms'_wavenumbers_cm⁻¹": [298, 230, 194], "formation_energy_eV": {"r²SCAN": 0.46, "HSE06": 0.7, "DD-PBE0": 0.97, "HISS": 1.1, "HSE06, relaxed": 0.73}, "of_which_the_images'_correction_in_r²SCAN_eV": 0.09, "to_add_for_a_free_energy_eV": {"against": "1 bar of Cl₂ and 0.2 bar of O₂", "100 °C": -0.02, "250 °C": -0.03}}, {"charge": "−1", "starting_structures": "31, of which 31 shared their charge with a band, or had no bond to hold it", "no_form": "r²SCAN found none here, and the hybrids weren't tried."}], "levels_from_the_conduction_edge_eV": "None was found: in r²SCAN no form kept further electrons at the defect, so there it's probably a shallow donor.", "formation_energy_of_this_site's_bare_vacancy,_before_any_settling_elsewhere,_by_charge_eV": {"+2": {"r²SCAN": 1.44, "HSE06": 1.44, "DD-PBE0": 2.01, "HISS": 2.37, "HSE06, relaxed": 1.5}, "0": {"r²SCAN": 4.49, "HSE06": 4.44, "DD-PBE0": 4.45, "HISS": 5.16, "HSE06, relaxed": 4.41}}, "energy_of_filling_it_from_½Cl₂,_with_electrons_at_the_conduction_edge_eV": {"from charge 0 to +1": {"r²SCAN": -4.02, "HSE06": -3.75, "DD-PBE0": -3.48, "HISS": -4.06, "HSE06, relaxed": -3.69}, "from charge +2 to +1": {"r²SCAN": -0.98, "HSE06": -0.74, "DD-PBE0": -1.04, "HISS": -1.27, "HSE06, relaxed": -0.77}}, "if_it_parts_into_that_vacancy_and_a_distant_ion": {"added_ions_compared_in_this_cell": 1, "formation_energy_of_the_lowest_at_−1_eV": {"r²SCAN": 0.08, "HSE06": 0.17, "DD-PBE0": -0.11, "HISS": -0.53, "HSE06, relaxed": 0.13}, "its_sum_with_the_neutral_vacancy's_eV": {"r²SCAN": 4.56, "HSE06": 4.62, "DD-PBE0": 4.34, "HISS": 4.63, "HSE06, relaxed": 4.54}, "level_(+1/−1)_with_that_sum,_from_the_conduction_edge_eV": {"r²SCAN": 2.05, "HSE06": 1.96, "DD-PBE0": 1.69, "HISS": 1.76, "HSE06, relaxed": 1.91}, "note": "The bare vacancy is shallow in r²SCAN, so the band may take its electrons."}, "note_on_the_runs": "A run of rough relaxations has up to four, with the time of all and the steps of the longest.", "run_times": ["rough r²SCAN relaxations of a search, in our DFT code, 17 runs (174 atoms): 66 to 1,524 s each on 4 vCPUs (AMD EPYC, Intel Xeon).", "relaxations with a learned potential, and not DFT (174 atoms): 8 s on one shared H100.", "r²SCAN relaxation and single point, in our DFT code, 2 runs (174 atoms): 221 to 300 s each on 8 vCPUs (AMD EPYC, Intel Xeon).", "single points in HSE06, DD-PBE0, HISS, with the search for lower states, in our DFT code, 2 runs (174 atoms): 47 to 58 s each on one H100.", "HSE06 relaxation and single point, in our DFT code, 2 runs (174 atoms): 21 to 23 s each on one H100.", "r²SCAN force constants by finite differences, in our DFT code, 2 runs (174 atoms): 215 to 268 s each on 8 vCPUs (AMD EPYC).", "the molecule Cl₂ in each method, with its modes, in our DFT code (2 atoms): 284 s on 8 vCPUs (AMD EPYC 9755).", "the molecule O₂ in each method, in our DFT code (2 atoms): 76 s on one H200.", "rough r²SCAN relaxations of a search, in our DFT code (174 atoms): 41 s on 8 vCPUs (AMD EPYC).", "single points in r²SCAN, HSE06, DD-PBE0, HISS, with the search for lower states, in our DFT code (174 atoms): 137 s on one H100.", "single points in HSE06, with the search for lower states, in our DFT code (174 atoms): 40 s on one H100."]}